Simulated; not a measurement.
{"formula": "BaBe2Si2O7", "space_group": "Pmn2_1", "property": "point defect", "of": {"defect": "P on Si's site"}, "method": {"name": "HSE06 supercell at one k-point, with the atoms held where r²SCAN left them after a search in PBEsol, and corrected for its size", "program": "VASP 6.6.1, with our DFT code for the band gap and the permittivities, and pydefect 0.10.1 for the correction"}, "notes": ["Charges from +1 to −3 were calculated, in a supercell of 96 atoms whose images lie 9.8 Å apart. There, at one mean-value k-point, away from Γ, VASP relaxed 20 defect structures with PBEsol, and then, with r²SCAN, the best at each charge that the defect held. A relaxation stops, often at its first step in the second functional, once it is predicted to gain under 4 meV more in the first or 8 meV in the second, and that gain is counted. One that runs out of steps may have up to 50 meV left. The size correction (after Kumagai and Oba) uses a static permittivity of 8.7 to 9.5 by axis.", "Only the nearest neighbours are listed, so longer bonds may be left out.", "The remaining notes are on the crystal's structure and ground state.", "The gap in r²SCAN is typically 20 to 30% too narrow, by our tests."], "caution": "Some of these results are doubtful; see the notes after them.", "values": {"host_band_gap_eV": 7.64, "stable_charges": null, "transition_levels": [{"charges": "+1/-1", "above_valence_band_eV": 5.9, "below_conduction_band_eV": 1.73}, {"charges": "-1/-3", "above_valence_band_eV": null, "below_conduction_band_eV": null}]}, "structure": {"cell": {"a": 11.648, "b": 4.918, "c": 4.675}, "sites": [["Ba", "2a", 0, 0.2027, 0], ["Be", "4b", 0.2491, 0.8308, 0.007], ["Si", "4b", 0.1285, 0.675, 0.5209], ["O", "2a", 0, 0.7751, 0.4093], ["O", "4b", 0.133, 0.7302, 0.8603], ["O", "4b", 0.1394, 0.3553, 0.4522], ["O", "4b", 0.2231, 0.8663, 0.3579]], "relaxed_in": "r²SCAN", "starting_structure": "a measured one from the Crystallography Open Database"}, "ground_state": {"method": "r²SCAN", "program": "our DFT code", "energy_above_hull_meV_per_atom": 0, "magnetic_order": "none"}, "notes_on_the_results": {"notes": ["VASP then ran HSE06 on five of the defect's structures and on the perfect cell, with the atoms held. Those are the states that were stable in r²SCAN or might become so, and the hybrid hasn't tested any other charge. The valence-band top is the perfect cell's highest level, moved by r²SCAN's step from its k-point to the true top, and the gap of 7.6 eV is HSE06's by our DFT code.", "The study in r²SCAN has these doubts. At a charge of −3, but for the move of the conduction-band bottom to HSE06's, electrons are bound hardly more deeply than in the perfect crystal, if at all, and may lie on the host. So that charge isn't counted. Whether a charge more negative than −1 is stable isn't known, since that turns on an energy that this method can't give. The hybrid ran only on its structures, so a level beside a charge of −3 isn't settled here either.", "As the Fermi level rises through the gap, the defect's charge seems to go from +1 to −1, then −3. (+1/−1) lies 5.90 eV above the valence-band top and 1.73 eV below the conduction-band bottom. It takes more than one electron at once (negative U), and there the charge 0 lies 0.90 eV higher. (−1/−3) isn't settled, and came out 6.99 eV above the valence-band top and 0.65 eV below the conduction-band bottom. It takes more than one electron at once (negative U), and there the charge −2 lies 0.55 eV higher.", "Counting from the valence-band top, the study from r²SCAN's energies, in the same gap, has (+1/−1) at 5.91 eV; (−1/−3) at 7.01 eV. Not all of that study's levels are settled.", "At a charge of +1, it has 4 O at 1.52 to 1.57 Å, where Si had 4 O at 1.61 to 1.66 Å. At a charge of −1, it has 3 O at 1.59 to 1.69 Å, where Si had 4 O at 1.61 to 1.66 Å (of which 1 O is now 2.87 Å away), and one O atom has moved 1.3 Å away from the defect's site. At a charge of −3, it has 2 O at 1.60 to 1.72 Å, where Si had 4 O at 1.61 to 1.66 Å (of which 2 O are now 2.78 to 3.83 Å away), and lies 1.4 Å off the site, and one O atom has moved 1.0 Å away from the defect's site.", "HSE06 often makes so wide a gap too narrow, by a few tenths of an eV or, in the widest, by over 2 eV, so levels may lie further from one edge or both than is given, and one just inside the true gap may be missed."], "on_the_method": {"known_error": "Twenty donors' levels were 0.13 eV from measured ones on average, but the eight deeper than 0.1 eV were 0.3 off and the worst 1.2."}}, "run_times": {"this_property": ["Our DFT code, r²SCAN single point (24 atoms, 32 k-points): 13 s on 4 vCPUs (AMD EPYC).", "Our DFT code, HSE06 single point with band energies (24 atoms, 18 k-points, bands at 2 k-points): 61 s on 16 vCPUs (AMD EPYC).", "Our DFT code, r²SCAN single point with band energies (24 atoms, 72 k-points, bands at 4 k-points): 24 s on 4 vCPUs (AMD EPYC).", "Our DFT code, r²SCAN DFPT Γ-point phonons, permittivity and Born charges with their ground state (24 atoms, 32 k-points, further k-points of its own for the field's response): 42 s on 16 vCPUs (AMD EPYC).", "pydefect, finite-size charge corrections, 25 runs: 2 to 3 s each on 4 vCPUs, summing to 60 s.", "Its runs, timed or not, include those on the perfect crystal, and the semilocal search for the defect's structures."]}}